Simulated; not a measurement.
{"formula": "ZrRh4Sn6", "space_group": "I-42m", "property": "relaxed structure and formation energy", "method": {"name": "r²SCAN", "program": "dft", "known_error": "On alloys and other crystals with few anions or none in our tests, it missed measured formation enthalpies by 0.05 eV per atom and volumes by 1.5% on average. Its competing phases and elements may have used any of our builds. Put on one zero, their energies agreed within 0.13 meV per atom in nine of ten, but about one magnetic run in fifty ended in another state."}, "notes": ["A learned potential took the relaxation's first steps, and DFT finished it. No distortion of lower symmetry was looked for, except any that an order of spins or orbitals brings, so the crystal may be unstable against one.", "The values with spin–orbit coupling rest on a further run, with no atom moved. All the others leave it out.", "The hull is built from a list of measured and predicted phases of these elements, in the same method. Most of those were relaxed by a learned potential and then loosely by DFT, which in a few left the potential's cell as it was.", "In our tests the cohesive energies of 22 transition metals missed by 0.4 eV per atom on average, and a compound carries its elements' errors in proportion.", "The states at the Fermi level are averaged over about 0.1 eV.", "A label such as Sn1 counts that element's sites, in the structure's order.", "The formation energy is relative to ω-Zr (lower in r²SCAN than its usual form), fcc Rh and grey Sn.", "Our list of phases has no other structure of this formula, so none was compared.", "r²SCAN puts grey tin, the reference for Sn, about 0.1 eV per atom too far below white tin, the metal (against the real difference in Mehl et al., arXiv:2010.07168). So a metal's formation energy can be about 0.1 eV too high for each Sn atom, as our fit to measured intermetallics also finds, with a wide scatter. That changes its energy above the hull only where elemental Sn is a competing phase."], "values": {"formation_energy_eV_per_atom": -0.46, "energy_above_hull_meV_per_atom": 93, "cohesive_energy_eV_per_atom": 4.73, "band_gap_eV": 0.0, "states_at_fermi_level_per_eV_per_atom": 0.4, "unenhanced_sommerfeld_coefficient_mJ_per_K2_per_mol_of_atoms": 0.94, "density_g_per_cm3": 8.85, "volume_Å3_per_atom": 20.73, "magnetic_order": "none", "formation_energy_with_spin_orbit_eV_per_atom": -0.457, "band_gap_with_spin_orbit_eV": 0.0, "states_at_fermi_level_with_spin_orbit_per_eV_per_atom": 0.4, "dimensions_of_bonding": 3, "is_polar": false, "nearest_neighbours_Å": {"Rh–Sn": 2.57, "Zr–Rh": 3.08}, "neighbours": {"Zr": "4 Rh at 3.08 Å and 8 Sn (4 at 3.16 and 4 at 3.44 Å)", "Rh": "6 Sn at 2.57 to 2.75 Å, 2 Rh at 2.98 Å and 1 Zr at 3.08 Å", "Sn1": "4 Rh at 2.59 Å, 4 Sn at 3.30 Å and 2 Zr at 3.44 Å", "Sn2": "4 Rh (1 at 2.57, 1 at 2.74 and 2 at 2.75 Å), 3 Sn (1 at 3.01 and 2 at 3.30 Å) and 1 Zr at 3.16 Å"}, "lowest_mixture_of_other_formulas": [{"formula": "RhSn2", "space_group": "Fm-3m", "share_of_atoms": 0.682, "formation_energy_eV_per_atom": -0.407, "structure_is_by_analogy": true}, {"formula": "Zr2Rh3Sn2", "space_group": "R3m", "share_of_atoms": 0.318, "formation_energy_eV_per_atom": -0.867, "structure_is_by_analogy": true}], "energy_above_that_mixture_meV_per_atom": 93}, "structure": {"cell": {"a": 6.886, "c": 9.62}, "sites": [["Zr", "2a", 0, 0, 0], ["Rh", "8i", 0.1917, 0.1917, 0.4286], ["Sn", "4c", 0, 0.5, 0], ["Sn", "8i", 0.1545, 0.1545, 0.7109]], "relaxed_in": "r²SCAN", "before_relaxation": {"source": "a calculated one from the Alexandria database", "space_group": "I-42m", "cell": {"a": 6.933, "c": 9.699}, "sites": [["Zr", "2a", 0, 0, 0], ["Rh", "8i", 0.19, 0.19, 0.4287], ["Sn", "4c", 0, 0.5, 0], ["Sn", "8i", 0.1558, 0.1558, 0.712]]}}, "notes_on_the_results": {"notes": ["No lower state came from starting with parallel or opposed spins."]}, "run_times": {"relaxation_and_ground_state": ["The learned potential PET-MAD, first guess at the structure, which DFT may not use (11 atoms): 14 s on 4 vCPUs (AMD EPYC).", "r²SCAN single point, 7 runs (11 atoms): from 7 s (144 k-points, light settings) to 38 s (384 k-points) on 4 vCPUs, summing to 2.9 min.", "r²SCAN single point, 2 runs (22 atoms, 72 k-points, spin-polarised, light settings): 14 to 16 s each on 16 vCPUs (AMD EPYC).", "r²SCAN relaxation (11 atoms, 192 k-points, 6 steps): 10 s on 16 vCPUs (AMD EPYC).", "r²SCAN single point with band energies (11 atoms, 192 k-points, bands at 106 k-points): 17 s on 16 vCPUs (Intel Xeon).", "r²SCAN single point with density of states (11 atoms, 75 k-points, 600-point k-mesh for the density of states): 14 s on 4 vCPUs (AMD EPYC).", "r²SCAN+SOC single point with density of states (11 atoms, 75 k-points, 600-point k-mesh for the density of states): 27 s on 16 vCPUs (AMD EPYC).", "Together these used 36 vCPU-minutes."]}}